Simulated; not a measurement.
{"formula": "V3MoO6", "space_group": "R3", "property": "surface energy and band edges", "of": {"face": "(0 0 0 1)", "terminations": ["V, with 3 O at 0.98 Å beneath it as cut", "Mo, with 3 O at 1.00 Å beneath it as cut"]}, "method": {"name": "r²SCAN+U (U = 1 eV on V and 2.7 eV on Mo) on a slab, with HSE06 for the band edges that are marked so", "program": "our DFT code"}, "notes": ["Those differ slightly, which adds to the error of any difference between the runs, and can by itself fail a check.", "The cut breaks 13.3 Mo–O (2.14 Å) and 13.3 V–O (2.09 Å) bonds per nm², for the two new faces together.", "The slab's two sides differ, so its energy and stress are their means, and any pair of numbers is in the order of the terminations.", "The slab is bare and stoichiometric. A learned potential (PET-OMat) chose its cut and starting positions, from which r²SCAN+U relaxed it, with its middle held.", "The remaining notes are on the crystal's structure and ground state.", "In r²SCAN+U, our DFT code puts Mo₂O₃, of which our lists have no measured sample, 0.2 eV per Mo below a mixture of Mo and MoO₂, with the metal at its fitted energy. VASP, whose U acts on other orbitals, puts it 0.1 eV above. So the energy of a reaction in which trivalent Mo changes its valence is unsure by a few tenths of an eV per Mo, which can bear on the energy above the hull.", "The gap in r²SCAN+U may be too narrow, but a U on Mo or W can also open a gap in a crystal that is really a metal.", "r²SCAN+U can choose the wrong magnetic order, or give one to a crystal that really has none."], "caution": "Some of these results are doubtful; see the notes after them.", "structure": {"cell": {"a": 5.098, "c": 14.124}, "sites": [["V", "3a", 0, 0, 0], ["V", "3a", 0, 0, 0.1992], ["V", "3a", 0, 0, 0.5005], ["Mo", "3a", 0, 0, 0.6973], ["O", "9b", 0.0048, 0.687, 0.5975], ["O", "9b", 0.0143, 0.3066, 0.1011]], "relaxed_in": "r²SCAN+U (U = 1 eV on V and 2.7 eV on Mo)", "starting_structure": "a calculated one from the Materials Project", "slab": {"atoms": 60, "thickness_A": 28.2, "surface_cell": {"a": 5.1, "b": 5.1, "gamma": 120.0}}}, "values": {"mean_surface_energy_J_per_m2": null, "ionisation_energy_eV": null, "electron_affinity_eV": null}, "ground_state": {"method": "r²SCAN+U", "program": "our DFT code", "energy_above_hull_meV_per_atom": 14, "magnetic_order": "antiferromagnetic"}, "notes_on_the_results": {"notes": ["The slab, or the cell that it's set against, may not have kept the crystal's state of spins and orbitals, since the slab has under a quarter of that cell's gap. So its figures are unreliable, and none is given as a value.", "In the slab's middle, the orbitals that have a U started from the crystal's own filling. Near its faces they went on from a thinner slab's, which had started from that too. The free atoms were slightly shaken. Some or all of the outer V ions ended in another filling than the crystal's. The outer ions' other fillings weren't searched, and one may lie lower."], "on_the_method": {"known_error": "None applies, since it gives no value."}}, "run_times": {"this_property": ["The learned potential PET-OMat, first guess at the structure, which DFT may not use (20 atoms): 8 s on 4 vCPUs (Intel Xeon).", "The learned potential PET-OMat, screening and relaxations of candidate slabs, 4 runs: from 49 s (at most 96 atoms, 1 face) to 5.1 min (at most 200 atoms, 8 faces) on 16 vCPUs (AMD EPYC), summing to 9.4 min.", "Our DFT code, r²SCAN+U single point, 21 runs (spin-polarised): from 20 s (20 atoms, 144 k-points) to 13 min (100 atoms, 18 k-points, cell with vacuum) on 16 vCPUs (AMD EPYC), summing to 63 min.", "Our DFT code, r²SCAN+U single point, 2 runs (60 atoms, 121 k-points, spin-polarised, cell with vacuum): 11 to 12 min each on 32 vCPUs (AMD EPYC).", "Our DFT code, r²SCAN+U relaxation in a fixed cell, 13 runs (spin-polarised): from 69 s (20 atoms, 144 k-points, 5 steps) to 13 min (100 atoms, 15 k-points, cell with vacuum, 8 steps) on 16 vCPUs (AMD EPYC), summing to 77 min.", "Our DFT code, r²SCAN+U single point with band energies, 6 runs (spin-polarised): from 10 s (20 atoms, 100 k-points, bands at 1 k-point) to 10 min (100 atoms, 18 k-points, bands at 22 k-points, cell with vacuum) on 16 vCPUs (AMD EPYC), summing to 40 min.", "Our DFT code, r²SCAN+U single point with band energies (20 atoms, 32 k-points, bands at 1 k-point, spin-polarised): 15 s on 4 vCPUs (AMD EPYC).", "Our DFT code, HSE06 single point with band energies (20 atoms, 32 k-points, bands at 3 k-points, spin-polarised): 68 s on 16 vCPUs (Intel Xeon).", "Our DFT code, HSE06 single point, with its SCF unconverged, 4 runs (spin-polarised, cell with vacuum): from 6.1 min (40 atoms, 16 k-points) to 21 min (60 atoms, 8 k-points) on 16 vCPUs (AMD EPYC), summing to 52 min.", "Our DFT code, HSE06 single point, unfinished, 2 runs (60 atoms, 8 k-points, spin-polarised, cell with vacuum): 10 h each on 16 vCPUs (AMD EPYC).", "Our DFT code, r²SCAN+U single point, with its SCF unconverged, 2 runs (60 atoms, 36 k-points, spin-polarised, cell with vacuum): 73 to 76 min each on 16 vCPUs (AMD EPYC).", "Our DFT code, r²SCAN+U single point, out of memory, 2 runs (60 atoms, 36 k-points, spin-polarised, cell with vacuum): 6 to 7 s each on 16 vCPUs (AMD EPYC).", "Our DFT code, r²SCAN+U single point (60 atoms, 36 k-points, spin-polarised, cell with vacuum): 79 min on 32 vCPUs (Intel Xeon).", "Our DFT code, r²SCAN+U single point (60 atoms, 36 k-points, spin-polarised, cell with vacuum): 49 min on 16 vCPUs (AMD EPYC).", "Our DFT code, HSE06 single point, 2 runs (40 atoms, 16 k-points, spin-polarised, cell with vacuum): 67 min to 1.9 h each on 16 vCPUs (AMD EPYC).", "Together these used 540 vCPU-hours.", "These runs were for 5 cuts of its faces together."]}}